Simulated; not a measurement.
{"formula": "C7H4OCl2", "space_group": "P2_1", "property": "orbital make-up of the electronic states", "method": {"name": "r²SCAN+rVV10, with Löwdin's projections of the states", "program": "our DFT code", "known_error": "In our tests on 61 crystals, our DFT code and VASP agreed within 0.05 eV on a centre and 1 point on a share nine times in ten, but another choice of orbitals often changes a share by 10 to 60% of itself, and typically moves a centre by 0.1 eV, or by 0.3 for an early metal's d and 0.7 for a metal's p."}, "notes": ["Our DFT code projects the states on free atoms' orbitals, made orthogonal by Löwdin's method, and our own script averages over energy, so counts and shares are approximate.", "A shell's centre is the mean energy of the middle 80% of its filled states, over all its element's atoms, and its marks are the means around their 10% and 90% points. Its count includes its share of the bonds, so a formally empty shell has one too.", "What a shell has below the lowest energy that is counted, as in the 2s bands of N, O and F, is left out, so its count can be short.", "Energies are from the valence-band top, and states are counted down to −12 eV. A shell may have gaps between its marks, so its centre is a mean and needn't be a level. Weight in a distant band can pull a mark far out, and the centre too.", "The shares of the highest filled and the lowest empty state are means over any states that are degenerate with them. Those within 0.3 eV can differ, since a flatter band nearby can outweigh that state.", "The rest of the states lies in shells that aren't named, such as most elements' outer s, or in no orbital, as between the atoms.", "The remaining notes are on the crystal's structure and ground state.", "In a crystal of molecules, the gap in r²SCAN+rVV10 was typically 35 to 45% narrower than by G₀W₀ in our tests."], "values": {"filled_shells": {"C 2p": {"electrons_per_atom": 2.7, "centre_eV": -4.88, "lower_mark_eV": -9.5, "upper_mark_eV": -0.8}, "H 1s": {"electrons_per_atom": 0.7, "centre_eV": -5.77, "lower_mark_eV": -9.9, "upper_mark_eV": -2.1}, "O 2p": {"electrons_per_atom": 4.6, "centre_eV": -3.33, "lower_mark_eV": -6.6, "upper_mark_eV": -0.4}, "Cl 3p": {"electrons_per_atom": 5.0, "centre_eV": -3.03, "lower_mark_eV": -6.4, "upper_mark_eV": -1.1}}, "shares_within_0.3_eV_of_the_valence_band_top_percent": {"C 2p": 54, "Cl 3p": 31, "O 2p": 12, "H 1s": 2, "the rest": 1}, "shares_within_0.3_eV_of_the_conduction_band_bottom_percent": {"C 2p": 75, "O 2p": 19, "Cl 3p": 3, "the rest": 4}, "shares_of_the_highest_filled_state_percent": {"C 2p": 58, "Cl 3p": 39, "O 2p": 2, "the rest": 1}, "shares_of_the_lowest_empty_state_percent": {"C 2p": 76, "O 2p": 18, "Cl 3p": 3, "the rest": 3}}, "structure": {"cell": {"a": 3.729, "b": 14.838, "c": 6.103, "beta": 92.79}, "sites": [["C", "2a", 0.0373, 0, 0.3896], ["C", "2a", 0.1154, 0.8383, 0.2999], ["C", "2a", 0.1552, 0.9289, 0.2431], ["C", "2a", 0.2208, 0.7715, 0.1587], ["C", "2a", 0.3012, 0.9523, 0.0448], ["C", "2a", 0.363, 0.7958, 0.9583], ["C", "2a", 0.4032, 0.8858, 0.9015], ["H", "2a", 0.0001, 0.8207, 0.4538], ["H", "2a", 0.0946, 0.0697, 0.336], ["H", "2a", 0.3318, 0.0228, 1.0012], ["H", "2a", 0.5193, 0.903, 0.7479], ["O", "2a", 0.1175, 0.4865, 0.4425], ["Cl", "2a", 0.1752, 0.66, 0.2313], ["Cl", "2a", 0.4925, 0.7145, 0.7767]], "relaxed_in": "r²SCAN+rVV10", "starting_structure": "a measured one from the Crystallography Open Database"}, "ground_state": {"method": "r²SCAN+rVV10", "program": "our DFT code", "energy_above_hull_meV_per_atom": 280, "magnetic_order": "none"}, "run_times": {"this_property": ["Our DFT code, r²SCAN+rVV10 single point with density of states (28 atoms, 84 k-points, 540-point k-mesh for the density of states): 72 s on 16 vCPUs (AMD EPYC)."]}}